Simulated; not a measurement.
{"series": "Quadrupole couplings: perfect cells of amorphous In–Ga–Zn oxide (In:Ga:Zn = 1:2:1)", "what_changes": "the cell, or the atom", "about": "These values are gathered from the members' own records, and the series may have further members that aren't given here. A pair of members is compared in the methods that have both. The methods disagree on it if two put it in opposite orders, each by more than any stated margin, and it's otherwise too close to tell if one is within that margin. Signs are counted likewise. A percentage is null where the mean size is within the margin. Agreement between methods doesn't show that they're right.", "quantities": [{"quantity": "the mean size of ¹¹⁵In's C_Q over a cell's atoms, in MHz", "methods_and_checks": ["Plane-wave PAW DFT in VASP 6.6.1, with the potentials In_d, Ga_d_GW, Zn, O and H, at 450 eV, in a periodic amorphous cell of about 72 metal atoms, made self-consistent at the one k-point (¼, ¼, ¼). Each run begins with a rough one in PBEsol, which in a charged cell gives a BRMIX warning, as it starts from neutral atoms. Every run is a single point at a structure that r²SCAN relaxed in our DFT code, in a cell that a learned potential had quenched. r²SCAN and LAK are meta-GGAs, and HSE06 is a screened hybrid. A quadrupole coupling, as NMR sees it, is C_Q = eQV_zz/h, where V_zz is the largest principal value in size of the electric field gradient at the nucleus, with the atoms at rest and no spin. η is that tensor's asymmetry, from 0 to 1, and near 1 the sign of C_Q means little. Q is 2.85783 for ²H, −25.58 for ¹⁷O, 772 for ¹¹⁵In, 107 for ⁷¹Ga and 122 for ⁶⁷Zn, in mb (Pyykkö, Mol. Phys. 116, 1328, 2018), the last good to 8%. The cores are frozen, so their polarisation is left out. Semicore r²SCAN frees the s and p shells under the metals' d shells, with their _sv_GW potentials at 520 eV. In, Ga and Zn count as bonded to O within 2.65, 2.35 and 2.5 Å, and to H within 2.45, 2.2 and 2.25, and H to O within 1.3. Against PySCF's r²SCAN with all electrons in 11 small molecules, the gradients at In, Ga and Zn were on average 10 to 12% too small with the usual potentials, and 2 to 4% with semicore ones, which free the next s and p shells. With either they were about 4% too small at O, and 3% too large at H. In four cells of amorphous InGaZnO₄, semicore potentials raised In's by 10%, Ga's by 9% and Zn's by 4%. No value here is corrected for that. In five defects' cells with the usual potentials, a cutoff of 600 eV or four k-points moved an element's in r²SCAN by under 1% on average. No larger cell was tried, and no second code has repeated a film. Against seven measured couplings of Zn, Ga and O in crystalline oxides and hydroxides, r²SCAN's median miss was 20%, which misses our bar of 15%, LAK's 20% and HSE06's 18%. r²SCAN's were 20 to 26% too small at three Ga, 43% at the one Zn, and up to 17% too large at three O. With semicore potentials, which we tried afterwards, its median miss was 18%. We found none at In or H, or in a film."], "members": [{"member": "cell 1", "r²SCAN": 195.0, "LAK": 193.0, "HSE06": 205.0, "semicore r²SCAN": 210.0}, {"member": "cell 2", "r²SCAN": 216.0, "LAK": 214.0, "HSE06": 229.0, "semicore r²SCAN": 236.0}, {"member": "cell 3", "r²SCAN": 221.0, "LAK": 218.0, "HSE06": 232.0, "semicore r²SCAN": 240.0}, {"member": "cell 4", "r²SCAN": 195.0, "LAK": 193.0, "HSE06": 205.0, "semicore r²SCAN": 212.0}, {"member": "cell 5", "r²SCAN": 240.0, "LAK": 238.0, "HSE06": 252.0, "semicore r²SCAN": 261.0}, {"member": "cell 6", "r²SCAN": 217.0, "LAK": 215.0, "HSE06": 229.0, "semicore r²SCAN": 236.0}, {"member": "cell 7", "r²SCAN": 195.0, "LAK": 194.0, "HSE06": 206.0, "semicore r²SCAN": 213.0}, {"member": "cell 8", "r²SCAN": 217.0, "LAK": 215.0, "HSE06": 229.0, "semicore r²SCAN": 237.0}], "agreement": {"margin": 2.0, "all methods": {"on_each_member's_sign": {"agree": 8, "disagree": 0}, "on_each_pair's_order": {"agree": 22, "disagree": 0, "too_close_to_tell": 6}}, "LAK against r²SCAN": {"on_each_member's_sign": {"agree": 8, "disagree": 0}, "on_each_pair's_order": {"agree": 22, "disagree": 0, "too_close_to_tell": 6}, "mean_difference": -2.0, "mean_absolute_difference_as_percent_of_the_mean_size": 0.9, "mean_absolute_difference_in_changes_between_members_as_percent_of_their_mean_size": 2.7}, "HSE06 against r²SCAN": {"on_each_member's_sign": {"agree": 8, "disagree": 0}, "on_each_pair's_order": {"agree": 22, "disagree": 0, "too_close_to_tell": 6}, "mean_difference": 11.4, "mean_absolute_difference_as_percent_of_the_mean_size": 5.4, "mean_absolute_difference_in_changes_between_members_as_percent_of_their_mean_size": 6.8}, "semicore r²SCAN against r²SCAN": {"on_each_member's_sign": {"agree": 8, "disagree": 0}, "on_each_pair's_order": {"agree": 22, "disagree": 0, "too_close_to_tell": 6}, "mean_difference": 18.6, "mean_absolute_difference_as_percent_of_the_mean_size": 8.8, "mean_absolute_difference_in_changes_between_members_as_percent_of_their_mean_size": 12.3}}}, {"quantity": "the mean size of ⁷¹Ga's C_Q over a cell's atoms, in MHz", "methods_and_checks": ["Plane-wave PAW DFT in VASP 6.6.1, with the potentials In_d, Ga_d_GW, Zn, O and H, at 450 eV, in a periodic amorphous cell of about 72 metal atoms, made self-consistent at the one k-point (¼, ¼, ¼). Each run begins with a rough one in PBEsol, which in a charged cell gives a BRMIX warning, as it starts from neutral atoms. Every run is a single point at a structure that r²SCAN relaxed in our DFT code, in a cell that a learned potential had quenched. r²SCAN and LAK are meta-GGAs, and HSE06 is a screened hybrid. A quadrupole coupling, as NMR sees it, is C_Q = eQV_zz/h, where V_zz is the largest principal value in size of the electric field gradient at the nucleus, with the atoms at rest and no spin. η is that tensor's asymmetry, from 0 to 1, and near 1 the sign of C_Q means little. Q is 2.85783 for ²H, −25.58 for ¹⁷O, 772 for ¹¹⁵In, 107 for ⁷¹Ga and 122 for ⁶⁷Zn, in mb (Pyykkö, Mol. Phys. 116, 1328, 2018), the last good to 8%. The cores are frozen, so their polarisation is left out. Semicore r²SCAN frees the s and p shells under the metals' d shells, with their _sv_GW potentials at 520 eV. In, Ga and Zn count as bonded to O within 2.65, 2.35 and 2.5 Å, and to H within 2.45, 2.2 and 2.25, and H to O within 1.3. Against PySCF's r²SCAN with all electrons in 11 small molecules, the gradients at In, Ga and Zn were on average 10 to 12% too small with the usual potentials, and 2 to 4% with semicore ones, which free the next s and p shells. With either they were about 4% too small at O, and 3% too large at H. In four cells of amorphous InGaZnO₄, semicore potentials raised In's by 10%, Ga's by 9% and Zn's by 4%. No value here is corrected for that. In five defects' cells with the usual potentials, a cutoff of 600 eV or four k-points moved an element's in r²SCAN by under 1% on average. No larger cell was tried, and no second code has repeated a film. Against seven measured couplings of Zn, Ga and O in crystalline oxides and hydroxides, r²SCAN's median miss was 20%, which misses our bar of 15%, LAK's 20% and HSE06's 18%. r²SCAN's were 20 to 26% too small at three Ga, 43% at the one Zn, and up to 17% too large at three O. With semicore potentials, which we tried afterwards, its median miss was 18%. We found none at In or H, or in a film."], "members": [{"member": "cell 1", "r²SCAN": 17.1, "LAK": 17.1, "HSE06": 17.6, "semicore r²SCAN": 18.6}, {"member": "cell 2", "r²SCAN": 15.5, "LAK": 15.6, "HSE06": 16.1, "semicore r²SCAN": 16.8}, {"member": "cell 3", "r²SCAN": 17.3, "LAK": 17.4, "HSE06": 18.0, "semicore r²SCAN": 18.8}, {"member": "cell 4", "r²SCAN": 16.0, "LAK": 16.1, "HSE06": 16.7, "semicore r²SCAN": 17.5}, {"member": "cell 5", "r²SCAN": 17.1, "LAK": 17.2, "HSE06": 17.8, "semicore r²SCAN": 18.7}, {"member": "cell 6", "r²SCAN": 17.6, "LAK": 17.7, "HSE06": 18.3, "semicore r²SCAN": 19.2}, {"member": "cell 7", "r²SCAN": 15.6, "LAK": 15.6, "HSE06": 16.1, "semicore r²SCAN": 16.9}, {"member": "cell 8", "r²SCAN": 14.3, "LAK": 14.4, "HSE06": 14.9, "semicore r²SCAN": 15.6}], "agreement": {"margin": 0.2, "all methods": {"on_each_member's_sign": {"agree": 8, "disagree": 0}, "on_each_pair's_order": {"agree": 24, "disagree": 0, "too_close_to_tell": 4}}, "LAK against r²SCAN": {"on_each_member's_sign": {"agree": 8, "disagree": 0}, "on_each_pair's_order": {"agree": 24, "disagree": 0, "too_close_to_tell": 4}, "mean_difference": 0.075, "mean_absolute_difference_as_percent_of_the_mean_size": 0.5, "mean_absolute_difference_in_changes_between_members_as_percent_of_their_mean_size": 3.2}, "HSE06 against r²SCAN": {"on_each_member's_sign": {"agree": 8, "disagree": 0}, "on_each_pair's_order": {"agree": 24, "disagree": 0, "too_close_to_tell": 4}, "mean_difference": 0.625, "mean_absolute_difference_as_percent_of_the_mean_size": 3.8, "mean_absolute_difference_in_changes_between_members_as_percent_of_their_mean_size": 7.4}, "semicore r²SCAN against r²SCAN": {"on_each_member's_sign": {"agree": 8, "disagree": 0}, "on_each_pair's_order": {"agree": 24, "disagree": 0, "too_close_to_tell": 4}, "mean_difference": 1.45, "mean_absolute_difference_as_percent_of_the_mean_size": 8.9, "mean_absolute_difference_in_changes_between_members_as_percent_of_their_mean_size": 11.1}}}, {"quantity": "the mean size of ⁶⁷Zn's C_Q over a cell's atoms, in MHz", "methods_and_checks": ["Plane-wave PAW DFT in VASP 6.6.1, with the potentials In_d, Ga_d_GW, Zn, O and H, at 450 eV, in a periodic amorphous cell of about 72 metal atoms, made self-consistent at the one k-point (¼, ¼, ¼). Each run begins with a rough one in PBEsol, which in a charged cell gives a BRMIX warning, as it starts from neutral atoms. Every run is a single point at a structure that r²SCAN relaxed in our DFT code, in a cell that a learned potential had quenched. r²SCAN and LAK are meta-GGAs, and HSE06 is a screened hybrid. A quadrupole coupling, as NMR sees it, is C_Q = eQV_zz/h, where V_zz is the largest principal value in size of the electric field gradient at the nucleus, with the atoms at rest and no spin. η is that tensor's asymmetry, from 0 to 1, and near 1 the sign of C_Q means little. Q is 2.85783 for ²H, −25.58 for ¹⁷O, 772 for ¹¹⁵In, 107 for ⁷¹Ga and 122 for ⁶⁷Zn, in mb (Pyykkö, Mol. Phys. 116, 1328, 2018), the last good to 8%. The cores are frozen, so their polarisation is left out. Semicore r²SCAN frees the s and p shells under the metals' d shells, with their _sv_GW potentials at 520 eV. In, Ga and Zn count as bonded to O within 2.65, 2.35 and 2.5 Å, and to H within 2.45, 2.2 and 2.25, and H to O within 1.3. Against PySCF's r²SCAN with all electrons in 11 small molecules, the gradients at In, Ga and Zn were on average 10 to 12% too small with the usual potentials, and 2 to 4% with semicore ones, which free the next s and p shells. With either they were about 4% too small at O, and 3% too large at H. In four cells of amorphous InGaZnO₄, semicore potentials raised In's by 10%, Ga's by 9% and Zn's by 4%. No value here is corrected for that. In five defects' cells with the usual potentials, a cutoff of 600 eV or four k-points moved an element's in r²SCAN by under 1% on average. No larger cell was tried, and no second code has repeated a film. Against seven measured couplings of Zn, Ga and O in crystalline oxides and hydroxides, r²SCAN's median miss was 20%, which misses our bar of 15%, LAK's 20% and HSE06's 18%. r²SCAN's were 20 to 26% too small at three Ga, 43% at the one Zn, and up to 17% too large at three O. With semicore potentials, which we tried afterwards, its median miss was 18%. We found none at In or H, or in a film."], "members": [{"member": "cell 1", "r²SCAN": 25.1, "LAK": 25.5, "HSE06": 25.6, "semicore r²SCAN": 25.8}, {"member": "cell 2", "r²SCAN": 21.6, "LAK": 22.0, "HSE06": 22.1, "semicore r²SCAN": 22.3}, {"member": "cell 3", "r²SCAN": 22.5, "LAK": 22.9, "HSE06": 23.1, "semicore r²SCAN": 23.4}, {"member": "cell 4", "r²SCAN": 24.2, "LAK": 24.6, "HSE06": 24.9, "semicore r²SCAN": 25.1}, {"member": "cell 5", "r²SCAN": 17.9, "LAK": 18.2, "HSE06": 18.4, "semicore r²SCAN": 18.4}, {"member": "cell 6", "r²SCAN": 21.7, "LAK": 22.1, "HSE06": 22.2, "semicore r²SCAN": 22.5}, {"member": "cell 7", "r²SCAN": 21.7, "LAK": 22.0, "HSE06": 22.3, "semicore r²SCAN": 22.0}, {"member": "cell 8", "r²SCAN": 26.5, "LAK": 27.0, "HSE06": 27.0, "semicore r²SCAN": 27.6}], "agreement": {"margin": 0.2, "all methods": {"on_each_member's_sign": {"agree": 8, "disagree": 0}, "on_each_pair's_order": {"agree": 25, "disagree": 0, "too_close_to_tell": 3}}, "LAK against r²SCAN": {"on_each_member's_sign": {"agree": 8, "disagree": 0}, "on_each_pair's_order": {"agree": 25, "disagree": 0, "too_close_to_tell": 3}, "mean_difference": 0.388, "mean_absolute_difference_as_percent_of_the_mean_size": 1.7, "mean_absolute_difference_in_changes_between_members_as_percent_of_their_mean_size": 2.2}, "HSE06 against r²SCAN": {"on_each_member's_sign": {"agree": 8, "disagree": 0}, "on_each_pair's_order": {"agree": 25, "disagree": 0, "too_close_to_tell": 3}, "mean_difference": 0.55, "mean_absolute_difference_as_percent_of_the_mean_size": 2.4, "mean_absolute_difference_in_changes_between_members_as_percent_of_their_mean_size": 2.6}, "semicore r²SCAN against r²SCAN": {"on_each_member's_sign": {"agree": 8, "disagree": 0}, "on_each_pair's_order": {"agree": 25, "disagree": 0, "too_close_to_tell": 3}, "mean_difference": 0.738, "mean_absolute_difference_as_percent_of_the_mean_size": 3.3, "mean_absolute_difference_in_changes_between_members_as_percent_of_their_mean_size": 9.7}}}, {"quantity": "the mean size of ¹⁷O's C_Q over a cell's atoms, in MHz", "methods_and_checks": ["Plane-wave PAW DFT in VASP 6.6.1, with the potentials In_d, Ga_d_GW, Zn, O and H, at 450 eV, in a periodic amorphous cell of about 72 metal atoms, made self-consistent at the one k-point (¼, ¼, ¼). Each run begins with a rough one in PBEsol, which in a charged cell gives a BRMIX warning, as it starts from neutral atoms. Every run is a single point at a structure that r²SCAN relaxed in our DFT code, in a cell that a learned potential had quenched. r²SCAN and LAK are meta-GGAs, and HSE06 is a screened hybrid. A quadrupole coupling, as NMR sees it, is C_Q = eQV_zz/h, where V_zz is the largest principal value in size of the electric field gradient at the nucleus, with the atoms at rest and no spin. η is that tensor's asymmetry, from 0 to 1, and near 1 the sign of C_Q means little. Q is 2.85783 for ²H, −25.58 for ¹⁷O, 772 for ¹¹⁵In, 107 for ⁷¹Ga and 122 for ⁶⁷Zn, in mb (Pyykkö, Mol. Phys. 116, 1328, 2018), the last good to 8%. The cores are frozen, so their polarisation is left out. Semicore r²SCAN frees the s and p shells under the metals' d shells, with their _sv_GW potentials at 520 eV. In, Ga and Zn count as bonded to O within 2.65, 2.35 and 2.5 Å, and to H within 2.45, 2.2 and 2.25, and H to O within 1.3. Against PySCF's r²SCAN with all electrons in 11 small molecules, the gradients at In, Ga and Zn were on average 10 to 12% too small with the usual potentials, and 2 to 4% with semicore ones, which free the next s and p shells. With either they were about 4% too small at O, and 3% too large at H. In four cells of amorphous InGaZnO₄, semicore potentials raised In's by 10%, Ga's by 9% and Zn's by 4%. No value here is corrected for that. In five defects' cells with the usual potentials, a cutoff of 600 eV or four k-points moved an element's in r²SCAN by under 1% on average. No larger cell was tried, and no second code has repeated a film. Against seven measured couplings of Zn, Ga and O in crystalline oxides and hydroxides, r²SCAN's median miss was 20%, which misses our bar of 15%, LAK's 20% and HSE06's 18%. r²SCAN's were 20 to 26% too small at three Ga, 43% at the one Zn, and up to 17% too large at three O. With semicore potentials, which we tried afterwards, its median miss was 18%. We found none at In or H, or in a film."], "members": [{"member": "cell 1", "r²SCAN": 3.98, "LAK": 3.74, "HSE06": 4.15, "semicore r²SCAN": 3.99}, {"member": "cell 2", "r²SCAN": 4.2, "LAK": 3.94, "HSE06": 4.36, "semicore r²SCAN": 4.2}, {"member": "cell 3", "r²SCAN": 4.03, "LAK": 3.79, "HSE06": 4.17, "semicore r²SCAN": 4.03}, {"member": "cell 4", "r²SCAN": 4.34, "LAK": 4.07, "HSE06": 4.5, "semicore r²SCAN": 4.35}, {"member": "cell 5", "r²SCAN": 4.11, "LAK": 3.84, "HSE06": 4.28, "semicore r²SCAN": 4.12}, {"member": "cell 6", "r²SCAN": 4.35, "LAK": 4.07, "HSE06": 4.52, "semicore r²SCAN": 4.36}, {"member": "cell 7", "r²SCAN": 4.07, "LAK": 3.83, "HSE06": 4.22, "semicore r²SCAN": 4.08}, {"member": "cell 8", "r²SCAN": 3.94, "LAK": 3.69, "HSE06": 4.1, "semicore r²SCAN": 3.94}], "agreement": {"margin": 0.02, "all methods": {"on_each_member's_sign": {"agree": 8, "disagree": 0}, "on_each_pair's_order": {"agree": 25, "disagree": 0, "too_close_to_tell": 3}}, "LAK against r²SCAN": {"on_each_member's_sign": {"agree": 8, "disagree": 0}, "on_each_pair's_order": {"agree": 26, "disagree": 0, "too_close_to_tell": 2}, "mean_difference": -0.256, "mean_absolute_difference_as_percent_of_the_mean_size": 6.2, "mean_absolute_difference_in_changes_between_members_as_percent_of_their_mean_size": 10.2}, "HSE06 against r²SCAN": {"on_each_member's_sign": {"agree": 8, "disagree": 0}, "on_each_pair's_order": {"agree": 26, "disagree": 0, "too_close_to_tell": 2}, "mean_difference": 0.16, "mean_absolute_difference_as_percent_of_the_mean_size": 3.9, "mean_absolute_difference_in_changes_between_members_as_percent_of_their_mean_size": 6.5}, "semicore r²SCAN against r²SCAN": {"on_each_member's_sign": {"agree": 8, "disagree": 0}, "on_each_pair's_order": {"agree": 27, "disagree": 0, "too_close_to_tell": 1}, "mean_difference": 0.00625, "mean_absolute_difference_as_percent_of_the_mean_size": 0.2, "mean_absolute_difference_in_changes_between_members_as_percent_of_their_mean_size": 2.9}}}]}